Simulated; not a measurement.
{"formula": "NaCrP2O7", "space_group": "P2_1/c", "property": "refractive index and optical absorption", "method": {"name": "r²SCAN+U by independent particles, moved to HSE06's gap, without excitons, local fields, phonons or spin–orbit coupling", "program": "dft", "known_error": "We have no test on magnets, and in our tests on 54 other crystals with direct gaps over 1.2 eV, it missed the refractive index measured below the gap by 3% on average."}, "notes": ["In a magnet one shift for all transitions is crude, and those within an ion's own shell, which colour many such crystals, are missing.", "The onsets share the error of HSE06's gap. In our tests on 44 magnetic insulators of 3d metals, HSE06 missed the measured gap, mostly an edge of absorption, by 0.7 eV on average, and was usually too wide.", "Coordinates of k are in the reciprocal axes of the conventional cell.", "The remaining notes are on the crystal's structure and ground state.", "In our tests on oxides, the gap in r²SCAN with a U missed measured ones by 0.5 eV on average, and was about as often too wide as too narrow.", "r²SCAN+U can choose the wrong magnetic order, or give one to a crystal that really has none."], "caution": "The crystal's structure or ground state is in some doubt; see the notes after the results.", "values": {"refractive_index_at_long_wavelengths": 1.67, "electronic_permittivity": 2.8, "refractive_index_at_589_nm": 1.69, "refractive_index_at_589_nm_by_polarisation": {"at 4° from a": 1.67, "along b": 1.7, "nearly perpendicular to the ab plane": 1.71}, "birefringence_at_long_wavelengths": 0.037, "birefringence_at_589_nm": 0.04, "abbe_number": 55, "onset_of_direct_absorption_at_1_per_μm_eV": 5.32, "onset_above_band_gap_eV": 0.14, "onset_of_direct_absorption_at_10_per_μm_eV": 6.23, "direct_absorption_at_589_nm_per_μm": 0, "efficiency_of_an_ideal_solar_cell_0.5_μm_thick_by_direct_absorption_percent": 0.0}, "structure": {"cell": {"a": 7.301, "b": 7.819, "c": 9.499, "beta": 111.74}, "sites": [["Na", "4e", 0.2095, 0.0223, 0.2063], ["Cr", "4e", 0.2412, 0.007, 0.7526], ["P", "4e", 0.1725, 0.7109, 0.9558], ["P", "4e", 0.4253, 0.2457, 0.0444], ["O", "4e", 0.0321, 0.5847, 0.8499], ["O", "4e", 0.1379, 0.6038, 0.4007], ["O", "4e", 0.191, 0.7029, 0.1202], ["O", "4e", 0.3087, 0.2156, 0.8772], ["O", "4e", 0.3145, 0.1334, 0.6064], ["O", "4e", 0.3772, 0.6525, 0.9414], ["O", "4e", 0.4877, 0.0823, 0.1378]], "relaxed_in": "r²SCAN+U (U = 1 eV on Cr)", "starting_structure": "a calculated one from the Materials Project"}, "ground_state": {"method": "r²SCAN+U", "program": "dft", "energy_above_hull_meV_per_atom": 0, "magnetic_order": "antiferromagnetic", "kind_of_order_is_decided_in_this_method": false}, "notes_on_the_results": {"notes": ["Every transition is moved up by 1.60 eV, which makes the least direct gap 5.22 eV, as in HSE06. The band gap in HSE06 is 5.18 eV, and without phonons nothing is absorbed between the two.", "The transition across r²SCAN+U's least direct gap, at a point near k = (0.45, 0.29, −0.4), is forbidden or nearly so: its Kane energy 2|p|²/m is under 0.01 eV. No transition at that point up to 3.0 eV higher has a mean Kane energy of 1 eV.", "Some polarisation reaches 1 per μm at 5.30 eV, and at 5.52 eV all of them do, a spread of 0.22 eV. The first polarisation lies at 5° from c and the last at 3° from a, 77° apart.", "Up to 12 eV, the mean ε₂, smoothed by 0.1 eV, has peaks of 0.99 at 6.4 eV and 2.1 at 7.9 eV.", "The remaining notes are on the crystal's structure and ground state.", "The magnetic order is undecided, since the lowest states are too close to rank with confidence.", "The gap depends on the order: in r²SCAN+U and on the same k-points, another state, with a net moment of 1.5 μB per formula unit, has a gap that is 0.33 eV narrower."]}, "run_times": {"this_property": ["HSE06 single point with band energies (44 atoms, 12 k-points, bands at 7 k-points, spin-polarised): 94 s on 16 vCPUs (AMD EPYC).", "r²SCAN+U single point with independent-particle optics (44 atoms, 80 k-points, 286 bands, k·p interpolation between the k-points, spin-polarised): 3.4 min on 16 vCPUs (AMD EPYC).", "r²SCAN+U single point with independent-particle optics (44 atoms, 80 k-points, 1 k-point for the optics, 90 empty bands, spin-polarised): 2.5 min on 16 vCPUs (AMD EPYC).", "Together these used 2.0 vCPU-hours."]}}